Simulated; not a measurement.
{"formula": "Cu2InAlTe4", "space_group": "I-4", "property": "self-trapping of a carrier as a small polaron", "of": {"carrier": "hole"}, "method": {"name": "r²SCAN+rVV10 supercell at one k-point, searched from several distortions in PBEsol, with the carrier's self-interaction avoided by taking its energy from an orbital of the distorted, neutral cell and its forces from a run with a twentieth of it", "program": "VASP 6.6.1, with our DFT code for the permittivities", "known_error": "In 34 cases in oxides and halides, of which only three were free holes, it agreed with measurement on whether a carrier traps itself."}, "notes": ["A starting distortion around a single atom was calculated for Cu and Te, and for no other element.", "Only a few of the crystal's bonds and sites were distorted, so a trap elsewhere isn't ruled out.", "The values leave out spin–orbit coupling.", "The remaining notes are on the crystal's structure and ground state.", "r²SCAN+rVV10 puts Cu's and Ag's filled d levels too high, so such a compound's gap is typically 0.6 to 1.1 eV too narrow, and can close.", "With spin–orbit coupling a gap in r²SCAN+rVV10 is usually too narrow, so it needn't be nearer the real one than the gap without."], "values": {"trapping_energy_eV": 0.0}, "structure": {"cell": {"a": 6.106, "c": 12.182}, "sites": [["Cu", "2a", 0, 0, 0], ["Cu", "2c", 0, 0.5, 0.25], ["In", "2b", 0, 0, 0.5], ["Al", "2d", 0, 0.5, 0.75], ["Te", "8g", 0.2286, 0.2372, 0.1303]], "relaxed_in": "r²SCAN+rVV10", "starting_structure": "a calculated one, made by putting other elements into a structure from the Materials Project or the Crystallography Open Database and relaxing it with the learned potential PET-OMat"}, "ground_state": {"method": "r²SCAN+rVV10", "program": "our DFT code", "energy_above_hull_meV_per_atom": 2, "magnetic_order": "none"}, "notes_on_the_results": {"notes": ["The supercell has 48 atoms, and its images lie 11.4 Å apart. In that cell, at one mean-value k-point, away from Γ, VASP relaxed five starting distortions with PBEsol, in which none bound the hole, and then the likeliest of them with r²SCAN+rVV10. In r²SCAN+rVV10, at that k-point, the undistorted cell's highest filled orbital is 49% on Cu and 48% on Te, counting only what lies within spheres about the atoms.", "No self-trapped hole was found. From the likeliest starting structure it spread too far to count as localised in both functionals, even when the forces that it exerts on the atoms were artificially increased. So the trapping energy is given as 0. A large polaron, wider than the cell, isn't ruled out."]}, "run_times": {"this_property": ["Our DFT code, r²SCAN single point, 2 runs (8 atoms): 8 s (4×4×4 k-mesh) and 15 s (200 k-points) on 4 vCPUs (AMD EPYC).", "Our DFT code, r²SCAN single point with band energies, 2 runs (8 atoms, 4×4×4 k-mesh): 12 s (bands at 23 k-points) and 22 s (bands at 62 k-points) on 4 vCPUs (AMD EPYC).", "Our DFT code, r²SCAN DFPT Γ-point phonons, permittivity and Born charges with their ground state (8 atoms, 5×5×5 k-mesh, 7×7×7 k-mesh for the density and further k-points of its own for the field's response): 89 s on 16 vCPUs (AMD EPYC)."]}}